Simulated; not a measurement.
{"formula": "Ti3Sn", "space_group": "Pmmn", "property": "altermagnetism and spin splitting", "method": {"name": "r²SCAN", "program": "dft", "known_error": "Its classing of a given order agreed with a second analysis for all 137 antiferromagnets in our tests, so it is as sure as the calculated order and structure."}, "notes": ["The values leave out spin–orbit coupling.", "The remaining notes are on the crystal's structure and ground state.", "r²SCAN can give a metal moments that are too large, or that the real one lacks, and can choose the wrong order."], "caution": "The crystal's structure or ground state is in some doubt; see the notes after the results.", "values": {"is_altermagnet": false, "largest_spin_moment_within_a_sphere_μB": 0.9, "best_other_order_less_best_altermagnet_meV_per_magnetic_atom": -14}, "structure": {"origin_choice": 2, "cell": {"a": 4.759, "b": 5.755, "c": 5.279}, "sites": [["Ti", "2a", 0.25, 0.25, 0.1505], ["Ti", "4e", 0.25, 0.0019, 0.6452], ["Sn", "2b", 0.25, 0.75, 0.1592]], "relaxed_in": "r²SCAN", "starting_structure": "a calculated one from the Open Quantum Materials Database"}, "ground_state": {"method": "r²SCAN", "program": "dft", "energy_above_hull_meV_per_atom": 24, "magnetic_order": "antiferromagnetic"}, "notes_on_the_results": {"notes": ["In the calculated order, spins are opposed in all of the Ti2–Ti2 pairs at 2.83 Å and in none at 2.86 Å. An element's sites are numbered as they come in the structure. The real crystal's pattern can be another.", "It isn't an altermagnet, since an inversion takes one spin's atoms to the other's, which makes the two spins' bands the same at every k-point. Of the orders that were searched, the best altermagnet lies 14 meV per Ti higher. That compares the best order of each sort on the structure and k-points of the search's rougher runs, and so leaves out what each gains by relaxing.", "The remaining notes are on the crystal's structure and ground state.", "The crystal lies 24 meV per atom above another structure of this formula, one built by analogy in space group Pm-3n.", "Another structure of this formula, one from the Materials Project in space group Cmcm, lies 11 meV per atom below the crystal."]}}